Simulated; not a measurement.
{"formula": "Na2TiSe3", "space_group": "P2_1/m", "property": "relaxed structure and formation energy", "method": {"name": "r²SCAN", "program": "dft", "known_error": "On compounds other than oxides and halides in our tests, it missed measured formation enthalpies by 0.06 eV per atom and volumes by 1.6% on average. Its competing phases and elements may have used any of our builds. Put on one zero, their energies agreed within 0.13 meV per atom in nine of ten, but about one magnetic run in fifty ended in another state."}, "notes": ["A learned potential took the relaxation's first steps, and DFT finished it. No distortion of lower symmetry was looked for, except any that an order of spins or orbitals brings, so the crystal may be unstable against one.", "The hull is built from a list of measured and predicted phases of these elements, in the same method. Most of those were relaxed by a learned potential and then loosely by DFT, which in a few left the potential's cell as it was.", "In our tests the cohesive energies of 22 transition metals missed by 0.4 eV per atom on average, and a compound carries its elements' errors in proportion.", "A label such as Na1 counts that element's sites, in the structure's order.", "The formation energy is relative to bcc Na, ω-Ti (lower in r²SCAN than its usual form) and trigonal Se."], "values": {"formation_energy_eV_per_atom": -1.345, "energy_above_hull_meV_per_atom": 0, "cohesive_energy_eV_per_atom": 3.75, "band_gap_eV": 0.79, "gap_is_direct": false, "least_direct_gap_eV": 0.91, "density_g_per_cm3": 4.07, "volume_Å3_per_atom": 22.47, "magnetic_order": "none", "dimensions_of_bonding": 3, "is_polar": false, "nearest_neighbours_Å": {"Ti–Se": 2.38, "Na–Se": 2.9}, "neighbours": {"Na1": "6 Se (3 at 2.90 and 3 at 2.99 Å) [NaSe₆ octahedron, angles 78 to 104°]", "Na2": "6 Se at 2.93 to 3.04 Å [NaSe₆ octahedron, angles 78 to 101°]", "Ti": "6 Se at 2.38 to 2.85 Å [TiSe₆ octahedron, uneven bonds, angles 79 to 98°]", "Se1": "1 Ti at 2.38 Å and 5 Na (2 at 2.90, 2 at 2.93 and 1 at 3.04 Å)", "Se2": "2 Ti at 2.59 Å (94° apart) and 4 Na (1 at 2.90, 1 at 2.98 and 2 at 3.01 Å)", "Se3": "3 Ti (2 at 2.62 and 1 at 2.85 Å) and 3 Na at 2.99 Å"}, "shortest_distances_of_other_pairs_Å": {"Na–Na": 3.68, "Ti–Ti": 3.77, "Na–Ti": 3.89}, "lowest_mixture_of_other_formulas": [{"formula": "Na4TiSe4", "space_group": "C2/c", "share_of_atoms": 0.75, "formation_energy_eV_per_atom": -1.349, "structure_is_from": "the Materials Project"}, {"formula": "TiSe2", "space_group": "P-3m1", "share_of_atoms": 0.25, "formation_energy_eV_per_atom": -1.297, "structure_is_from": "the Materials Project"}], "energy_above_that_mixture_meV_per_atom": -9}, "structure": {"cell": {"a": 7.224, "b": 3.772, "c": 9.912, "beta": 93.3}, "sites": [["Na", "2e", 0.0809, 0.25, 0.1517], ["Na", "2e", 0.7478, 0.25, 0.5127], ["Ti", "2e", 0.3919, 0.25, 0.8211], ["Se", "2e", 0.1107, 0.25, 0.6834], ["Se", "2e", 0.4386, 0.25, 0.3008], ["Se", "2e", 0.7027, 0.25, 0.0123]], "relaxed_in": "r²SCAN", "before_relaxation": {"source": "a calculated one from the Open Quantum Materials Database", "space_group": "P2_1/m", "cell": {"a": 7.25, "b": 3.742, "c": 9.916, "beta": 94.39}, "sites": [["Na", "2e", 0.0798, 0.25, 0.1514], ["Na", "2e", 0.7452, 0.25, 0.5138], ["Ti", "2e", 0.3908, 0.25, 0.8209], ["Se", "2e", 0.1075, 0.25, 0.681], ["Se", "2e", 0.4396, 0.25, 0.2991], ["Se", "2e", 0.7011, 0.25, 0.0113]]}}, "notes_on_the_results": {"notes": ["Through its 6 Se, Na1 shares edges with 7 Na and 5 Ti, and corners with 3 Na (Na–Se–Na 166 to 171°) and 3 Ti. Through its 6 Se, Na2 shares edges with 9 Na and 3 Ti, and corners with 3 Na (Na–Se–Na 166 to 171°) and 3 Ti. Through its 6 Se, Ti shares edges with 8 Na and 4 Ti, and corners with 6 Na.", "Another structure of this formula, one built by analogy with a form of Na₂ZrSe₃, in space group C2/m, lies 4 meV per atom below the crystal, which counts as a tie, and has nearly the same volume.", "No moments survive from a start with parallel spins.", "The band gap is indirect, from a point near k = (0, 0.13, 0) to a point near k = (0.2, 0, 0.17). At their nearest, the two edges' k-points lie 0.30 Å⁻¹ apart. The least direct gap lies at a point near k = (0, 0.1, 0). Here k is in the reciprocal axes of the conventional cell.", "At its size, the gap in r²SCAN is typically 20 to 40% too narrow, by our tests, and can be under half the real one."]}, "run_times": {"relaxation_and_ground_state": ["The learned potential PET-MAD, first guess at the structure, which DFT may not use (12 atoms): 10 s on 4 vCPUs (AMD EPYC).", "r²SCAN single point, 2 runs (12 atoms): 24 s (36 k-points, spin-polarised) and 24 s (140 k-points) on 4 vCPUs (Intel Xeon).", "r²SCAN single point (12 atoms, 192 k-points): 11 s on 16 vCPUs (Intel Xeon).", "r²SCAN relaxation (12 atoms, 72 k-points, 7 steps): 12 s on 16 vCPUs (Intel Xeon).", "r²SCAN single point with band energies (12 atoms, 96 k-points, bands at 140 k-points): 16 s on 16 vCPUs (Intel Xeon).", "r²SCAN single point with band energies (12 atoms, 96 k-points, bands at 28 k-points): 34 s on 4 vCPUs (Intel Xeon).", "Together these used 17 vCPU-minutes."]}}